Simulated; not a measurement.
{"formula": "MgCdZn2O4", "space_group": "I-42m", "property": "phonon spectrum", "method": {"name": "harmonic phonons by finite displacements in r²SCAN", "program": "The DFT code for the forces and phonopy 4.13 for the interpolation, with our own scripts for the force constants and sums", "known_error": "In our tests of r²SCAN on insulators without moments, the highest optical frequency at Γ, without any longitudinal shift, was typically 1.3% from the measured one (91 crystals) and the entropy at 298 K 1.2% (62), with nine in ten within about 6 and 4%, but one soft polar mode was 30% too low."}, "notes": ["The force constants are from frozen waves at 10 distinct wavevectors, on a superlattice that is at least 13 Å across.", "The LO–TO splitting is from Born charges and ε∞ found by perturbation theory with r²SCAN.", "The optical frequencies at Γ are without the shift of the longitudinal modes.", "The sums over the modes are given whether or not the crystal survives to each temperature, and leave out anharmonicity and thermal expansion.", "An instability between the calculated wavevectors could be missed, as could a weak one to a uniform strain.", "The Debye temperature is that of a Debye spectrum with the same mean frequency, and can lie far from the usual one, which rests on the sound waves.", "The dispersion's lines are in the reciprocal axes of the conventional cell, and run from Γ up to the wave that doubles the primitive cell. A point with * is interpolated, which is least sure for the lowest branches, and can make a real mode imaginary. At ζ = 0 the longitudinal modes have their shift for that direction.", "Wavevectors q are in the reciprocal axes of the conventional cell.", "The remaining notes are on the crystal's structure and ground state.", "The gap of an oxide of Zn, Cd, In or tetravalent Sn in r²SCAN is often half the real one."], "structure": {"cell": {"a": 4.715, "c": 9.195}, "sites": [["Mg", "2a", 0, 0, 0], ["Cd", "2b", 0, 0, 0.5], ["Zn", "4d", 0, 0.5, 0.25], ["O", "8i", 0.2293, 0.2293, 0.1334]], "relaxed_in": "r²SCAN", "starting_structure": "a calculated one from the Alexandria database"}, "values": {"has_imaginary_modes": false, "highest_frequency_cm-1": 610, "optical_frequencies_at_gamma_cm-1": [112, 112, 137, 143, 190, 190, 284, 284, 300, 406, 406, 412, 434, 434, 462, 487, 505, 525, 528, 528, 554], "highest_longitudinal_frequency_at_gamma_cm-1": 610, "frequencies_at_zone_boundary_cm-1": {"q = (1/2, 1/2, 0)": [66, 69, 76, 87, 95, 114, 152, 166, 216, 286, 308, 311, 384, 403, 415, 416, 425, 479, 491, 494, 538, 545, 555, 568], "q = (1/2, 0, 1/2)": [69, 87, 96, 114, 131, 138, 169, 170, 182, 276, 289, 293, 389, 416, 423, 432, 453, 485, 496, 500, 528, 544, 558, 584], "q = (0, 0, 1)": [75, 75, 98, 104, 104, 130, 164, 164, 172, 256, 310, 310, 407, 407, 427, 427, 430, 471, 510, 527, 529, 529, 545, 609]}, "dispersion_cm-1": {"(ζ, 0, 0)": {"ζ = 0": [0, 0, 0, 112, 112, 137, 143, 190, 191, 284, 291, 300, 406, 412, 431, 434, 462, 487, 493, 505, 525, 528, 554, 600], "ζ = 1/4*": [40, 54, 89, 109, 115, 139, 141, 184, 186, 283, 287, 299, 395, 420, 423, 435, 464, 485, 498, 499, 523, 540, 550, 594], "ζ = 1/2": [65, 86, 89, 112, 139, 150, 160, 169, 179, 283, 284, 295, 389, 411, 429, 433, 451, 486, 487, 504, 532, 541, 564, 581], "ζ = 3/4*": [71, 82, 96, 117, 121, 134, 154, 164, 193, 265, 297, 303, 402, 413, 427, 428, 430, 475, 489, 519, 532, 542, 558, 593], "ζ = 1": [75, 75, 98, 104, 104, 130, 164, 164, 172, 256, 310, 310, 407, 407, 427, 427, 430, 471, 510, 527, 529, 529, 545, 609]}, "(ζ, ζ, 0)": {"ζ = 0": [0, 0, 0, 112, 112, 137, 143, 190, 191, 284, 291, 300, 406, 412, 431, 434, 462, 487, 493, 505, 525, 528, 554, 600], "ζ = 1/8*": [23, 42, 72, 108, 116, 139, 141, 181, 194, 285, 286, 300, 402, 407, 429, 437, 464, 486, 498, 501, 523, 531, 552, 598], "ζ = 1/4": [46, 73, 98, 98, 132, 134, 154, 156, 197, 281, 291, 303, 392, 402, 420, 445, 455, 481, 495, 503, 524, 537, 550, 591], "ζ = 3/8*": [64, 72, 90, 92, 113, 124, 137, 178, 203, 283, 302, 309, 386, 406, 411, 428, 439, 477, 494, 497, 533, 543, 552, 578], "ζ = 1/2": [66, 69, 76, 87, 95, 114, 152, 166, 216, 286, 308, 311, 384, 403, 415, 416, 425, 479, 491, 494, 538, 545, 555, 568]}, "(0, 0, ζ)": {"ζ = 0": [0, 0, 0, 112, 112, 141, 143, 190, 190, 284, 284, 319, 406, 406, 434, 434, 462, 487, 497, 505, 525, 528, 528, 610], "ζ = 1/4*": [29, 29, 46, 110, 110, 140, 142, 186, 186, 288, 288, 312, 406, 406, 433, 433, 456, 483, 501, 510, 528, 528, 528, 610], "ζ = 1/2": [53, 53, 83, 107, 107, 137, 141, 178, 178, 293, 297, 297, 407, 407, 430, 430, 443, 477, 506, 518, 528, 528, 536, 610], "ζ = 3/4*": [70, 70, 97, 104, 104, 132, 158, 168, 168, 269, 306, 306, 407, 407, 428, 428, 434, 473, 509, 525, 529, 529, 542, 610], "ζ = 1": [75, 75, 98, 104, 104, 130, 164, 164, 172, 256, 310, 310, 407, 407, 427, 427, 430, 471, 510, 527, 529, 529, 545, 609]}}, "density_of_states": {"bin_width_cm-1": 40, "percent_of_modes": [1, 7, 11, 11, 7, 1, 1, 11, 0, 3, 15, 5, 9, 12, 4, 0]}, "mean_frequency_cm-1": 323, "mean_frequency_by_element_cm-1": {"Mg": 360, "Cd": 125, "Zn": 179, "O": 436}, "debye_temperature_of_the_mean_frequency_K": 620, "widest_gap_cm-1": 65, "branch_groups": [{"branches": 9, "range_cm-1": [0, 225], "kinetic_energy_percent": {"Zn": 54, "Cd": 30, "O": 11}}, {"branches": 3, "range_cm-1": [256, 319], "kinetic_energy_percent": {"Mg": 46, "O": 25, "Zn": 24}}, {"branches": 5, "range_cm-1": [384, 464], "kinetic_energy_percent": {"O": 88}}, {"branches": 7, "range_cm-1": [471, 610], "kinetic_energy_percent": {"O": 83, "Mg": 15}}], "zero_point_energy_meV_per_atom": 60.1, "vibrational_free_energy_meV_per_atom": {"50 K": 60, "100 K": 58, "200 K": 47, "298 K": 28, "600 K": -67, "1000 K": -249}, "vibrational_entropy_J_per_K_mol_atoms": {"50 K": 2.0, "100 K": 6.3, "200 K": 14.8, "298 K": 22.0, "600 K": 37.3, "1000 K": 49.5}, "isochoric_heat_capacity_J_per_K_mol_atoms": {"50 K": 4.0, "100 K": 8.7, "200 K": 15.9, "298 K": 19.8, "600 K": 23.4, "1000 K": 24.4}, "isochoric_specific_heat_at_298_K_J_per_g_K": 0.478, "mean_on_site_force_constant_N_per_m": {"Mg": 218, "Cd": 164, "Zn": 162, "O": 193}, "rms_displacement_along_one_axis_at_298_K_Å": {"Mg": 0.087, "Cd": 0.1, "Zn": 0.093, "O": 0.092}, "rms_displacement_along_one_axis_at_0_K_Å": {"Mg": 0.05, "Cd": 0.041, "Zn": 0.044, "O": 0.055}, "rms_displacement_by_axis_at_298_K_Å": {"Mg": {"c": 0.092, "perpendicular to c": 0.085}, "Cd": {"c": 0.111, "perpendicular to c": 0.095}, "Zn": {"c": 0.098, "perpendicular to c": 0.09}, "O": {"c": 0.097, "perpendicular to c": 0.089}}}, "ground_state": {"method": "r²SCAN", "program": "dft", "energy_above_hull_meV_per_atom": 72, "magnetic_order": "none"}, "notes_on_the_results": {"notes": ["The zone's boundary is listed only where a wave doubles the cell. The softest mode there has 67% of its kinetic energy on Cd, 19% on Zn and 11% on O. Cd moves furthest."]}, "run_times": {"this_property": ["r²SCAN single point, 11 runs (8 atoms, 256 k-points): 13 to 30 s each on 4 vCPUs (AMD EPYC), summing to 4.3 min.", "r²SCAN single point, 69 runs: from 11 s (16 atoms, 128 k-points) to 33 s (32 atoms, 64 k-points) on 16 vCPUs (AMD EPYC), summing to 24 min.", "r²SCAN DFPT permittivity and Born charges with their ground state (8 atoms, 245 k-points, further k-points of its own for the field's response): 63 s on 4 vCPUs (Intel Xeon 6975P-C).", "phonopy, phonon spectrum and thermal properties from given force constants (8 atoms): 4 s on 4 vCPUs (AMD EPYC).", "phonopy, phonon density of states from given force constants (8 atoms): 3 s on 4 vCPUs (AMD EPYC).", "phonopy, phonon dispersion from given force constants (8 atoms): 2 s on 4 vCPUs (AMD EPYC).", "Together these used 6.9 vCPU-hours."]}}